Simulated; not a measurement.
{"formula": "Mg4PtSn3", "space_group": "P4/mmm", "property": "Bader charges", "method": {"name": "r²SCAN, with Bader's analysis of the density", "program": "our DFT code", "known_error": "In our tests on over 100 crystals, our DFT code's and VASP's mean charges of an element differed by 0.01 e in the median, and by about 0.3 e at most, in perchlorates, where our DFT code's match a calculation with all the electrons."}, "notes": ["Sites are numbered by element in the order of the structure's list, and are given only where an element's atoms differ by 0.05 e or more.", "A Bader charge is not an oxidation state: in a salt it's usually smaller, and in an alloy it also counts how the atoms share the space.", "Our own script averages the atoms' charges, and gives any maximum of the density on a bond between two like atoms of a non-metal or metalloid to those atoms.", "Electrons between the atoms, as in an electride, count as an atom's unless the density has a maximum there.", "The values leave out spin–orbit coupling.", "The remaining notes are on the crystal's structure and ground state.", "r²SCAN puts grey tin, the reference for Sn, about 0.1 eV per atom too far below white tin, the metal (against the real difference in Mehl et al., arXiv:2010.07168). So a metal's formation energy can be about 0.1 eV too high for each Sn atom, as our fit to measured intermetallics also finds, with a wide scatter. That changes its energy above the hull only where elemental Sn is a competing phase."], "values": {"mean_charges_e": {"Mg": 1.52, "Pt": -2.2, "Sn": -1.29}, "charges_of_unlike_sites_e": {"Mg1": 1.59, "Mg2": 1.45, "Sn1": -1.41, "Sn2": -1.23}, "mean_basin_volumes_Å3": {"Mg": 7.1, "Pt": 32.1, "Sn": 36.8}}, "structure": {"cell": {"a": 3.205, "c": 16.626}, "sites": [["Mg", "2g", 0, 0, 0.0922], ["Mg", "2g", 0, 0, 0.3654], ["Pt", "1c", 0.5, 0.5, 0], ["Sn", "1d", 0.5, 0.5, 0.5], ["Sn", "2h", 0.5, 0.5, 0.2328]], "relaxed_in": "r²SCAN", "starting_structure": "a calculated one from the Alexandria database"}, "ground_state": {"method": "r²SCAN", "program": "our DFT code", "energy_above_hull_meV_per_atom": 137, "magnetic_order": "none"}, "run_times": {"this_property": ["Our DFT code, r²SCAN single point with Bader charges (8 atoms, 484 k-points): 26 s on 4 vCPUs (Intel Xeon)."]}}